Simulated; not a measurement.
{"formula": "YScMo2C3", "space_group": "Cm", "property": "relaxed structure and formation energy", "method": {"name": "r²SCAN", "program": "dft", "known_error": "On alloys and other crystals with few anions or none in our tests, it missed measured formation enthalpies by 0.05 eV per atom and volumes by 1.5% on average. Its competing phases and elements may have used any of our builds. Put on one zero, their energies agreed within 0.13 meV per atom in nine of ten, but about one magnetic run in fifty ended in another state."}, "notes": ["A learned potential took the relaxation's first steps, and DFT finished it. No distortion of lower symmetry was looked for, except any that an order of spins or orbitals brings, so the crystal may be unstable against one.", "The hull is built from a list of measured and predicted phases of these elements, in the same method. Most of those were relaxed by a learned potential and then loosely by DFT, which in a few left the potential's cell as it was.", "In our tests the cohesive energies of 22 transition metals missed by 0.4 eV per atom on average, and a compound carries its elements' errors in proportion.", "The states at the Fermi level are averaged over about 0.1 eV.", "A label such as Mo1 counts that element's sites, in the structure's order.", "Our list of phases has no other structure of this formula, so none was compared."], "structure": {"cell": {"a": 11.203, "b": 3.33, "c": 5.572, "beta": 109.31}, "sites": [["Y", "2a", 0, 0, 0], ["Sc", "2a", 0.2332, 0, 0.6323], ["Mo", "2a", 0.4667, 0, 0.4523], ["Mo", "2a", 0.762, 0, 0.1878], ["C", "2a", 0.3378, 0, 0.0655], ["C", "2a", 0.6175, 0, 0.334], ["C", "2a", 0.8818, 0, 0.562]], "relaxed_in": "r²SCAN", "before_relaxation": {"source": "a calculated one from the Open Quantum Materials Database", "space_group": "Cm", "cell": {"a": 11.237, "b": 3.33, "c": 5.58, "beta": 109.31}, "sites": [["Y", "2a", 0, 0, 0], ["Sc", "2a", 0.2333, 0, 0.6341], ["Mo", "2a", 0.4666, 0, 0.4541], ["Mo", "2a", 0.7617, 0, 0.1866], ["C", "2a", 0.3395, 0, 0.066], ["C", "2a", 0.6177, 0, 0.3351], ["C", "2a", 0.8799, 0, 0.5629]]}}, "values": {"formation_energy_eV_per_atom": -0.427, "energy_above_hull_meV_per_atom": 60, "cohesive_energy_eV_per_atom": 6.46, "band_gap_eV": 0.0, "states_at_fermi_level_per_eV_per_atom": 0.32, "unenhanced_sommerfeld_coefficient_mJ_per_K2_per_mol_of_atoms": 0.75, "density_g_per_cm3": 6.12, "volume_Å3_per_atom": 14.01, "magnetic_order": "none", "dimensions_of_bonding": 3, "is_polar": true, "nearest_neighbours_Å": {"Mo–C": 2.01, "Sc–C": 2.31, "Y–C": 2.36}, "neighbours": {"Y": "5 C (1 at 2.36, 2 at 2.52 and 2 at 2.58 Å), 7 Mo at 3.14 to 3.39 Å, 2 Y at 3.33 Å and 3 Sc (2 at 3.44 and 1 at 3.63 Å)", "Sc": "5 C (1 at 2.31, 2 at 2.41 and 2 at 2.48 Å), 7 Mo at 3.09 to 3.43 Å, 2 Sc at 3.33 Å and 3 Y (2 at 3.44 and 1 at 3.63 Å)", "Mo1": "4 C (1 at 2.01, 2 at 2.11 and 1 at 2.16 Å), 4 Mo (2 at 2.82 and 2 at 3.33 Å), 3 Sc (1 at 3.10 and 2 at 3.27 Å) and 4 Y (2 at 3.14 and 2 at 3.39 Å)", "Mo2": "4 C (1 at 2.04, 1 at 2.07 and 2 at 2.08 Å), 4 Mo (2 at 2.82 and 2 at 3.33 Å), 4 Sc (2 at 3.09 and 2 at 3.43 Å) and 3 Y (1 at 3.17 and 2 at 3.23 Å)", "C1": "3 Mo (2 at 2.08 and 1 at 2.16 Å), 1 Sc at 2.31 Å and 2 Y at 2.58 Å", "C2": "2 Mo at 2.01 and 2.04 Å (176° apart), 2 Sc at 2.41 Å and 2 Y at 2.52 Å", "C3": "3 Mo (1 at 2.07 and 2 at 2.11 Å), 1 Y at 2.36 Å and 2 Sc at 2.48 Å"}, "lowest_mixture_of_other_formulas": [{"formula": "Sc2Mo2C3", "space_group": "C2/m", "share_of_atoms": 0.5, "formation_energy_eV_per_atom": -0.527, "structure_is_from": "OQMD"}, {"formula": "Y2Mo2C3", "space_group": "C2/m", "share_of_atoms": 0.5, "formation_energy_eV_per_atom": -0.446, "structure_is_by_analogy": true}], "energy_above_that_mixture_meV_per_atom": 60}, "notes_on_the_results": {"notes": ["Through its 5 C, Y shares edges with 2 Y, 3 Sc and 3 Mo, and corners with 2 Sc and 7 Mo. Through its 5 C, Sc shares edges with 3 Y, 2 Sc and 3 Mo, and corners with 2 Y and 7 Mo. Through its 4 C, Mo1 shares edges with 2 Y, 1 Sc and 2 Mo, and corners with 2 Y, 5 Sc and 3 Mo (Mo–C–Mo 105 to 176°). Through its 4 C, Mo2 shares edges with 1 Y, 2 Sc and 2 Mo, and corners with 5 Y, 2 Sc and 3 Mo (Mo–C–Mo 106 to 176°).", "The formation energy is relative to hcp Y (ferromagnetic in r²SCAN, unlike the real metal; the moments lower that metal by about 40 meV per Y atom), hcp Sc (ferromagnetic in r²SCAN, unlike the real metal; the moments lower that metal by about 40 meV per Sc atom), bcc Mo and graphite.", "No lower state came from starting with parallel spins."]}, "run_times": {"relaxation_and_ground_state": ["The learned potential PET-MAD, first guess at the structure, which DFT may not use (7 atoms): 13 s on 4 vCPUs (AMD EPYC).", "r²SCAN single point, 4 runs (7 atoms): from 18 s (384 k-points, light settings) to 37 s (384 k-points, spin-polarised, light settings) on 4 vCPUs (Intel Xeon), summing to 1.8 min.", "r²SCAN single point (7 atoms, 972 k-points): 16 s on 16 vCPUs (Intel Xeon).", "r²SCAN relaxation (7 atoms, 432 k-points, 6 steps): 15 s on 16 vCPUs (Intel Xeon).", "r²SCAN single point with band energies (7 atoms, 525 k-points, bands at 594 k-points): 21 s on 16 vCPUs (Intel Xeon).", "Together these used 22 vCPU-minutes."]}}